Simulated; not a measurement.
{"formula": "LaRhPt2Ga4", "space_group": "R-3m", "property": "electric field gradients and quadrupole couplings", "method": {"name": "r²SCAN", "program": "dft", "known_error": "In our tests on 74 crystals, 83 quadrupole couplings of various elements lay typically 10% from the measured ones, and within 25% four times in five, though small ones can be far off."}, "notes": ["Spin–orbit coupling is left out, which can move the gradients at and beside Pt. In our tests it moved some heavy elements' by next to nothing, and Bi's in Bi₂Se₃ by over half."], "caution": "Some of these results are doubtful; see the notes after them.", "structure": {"cell": {"a": 4.259, "c": 27.167}, "sites": [["La", "3a", 0, 0, 0], ["Rh", "3b", 0, 0, 0.5], ["Pt", "6c", 0, 0, 0.2323], ["Ga", "6c", 0, 0, 0.1337], ["Ga", "6c", 0, 0, 0.4035]], "relaxed_in": "r²SCAN", "starting_structure": "a calculated one from the Alexandria database"}, "values": {"sites": null}, "ground_state": {"method": "r²SCAN", "program": "dft", "energy_above_hull_meV_per_atom": 106, "magnetic_order": "none"}, "notes_on_the_results": {"notes": ["The gradients are for atoms at rest. Vzz is the tensor's principal value of largest size, in 10²¹ V/m², and η its asymmetry. A site's number counts its element's sites in the structure's order. None is given as a value, since a gradient at Pt didn't settle.", "The gradient at Pt didn't settle, since its Vzz of about −0.44 changes by 0.14 on a coarser mesh of k-points.", "Vzz at other sites: La +5.87, Rh −0.24, Ga1 +6.13, Ga2 −3.70. Vzz at Rh is unsure, since it changes much with the k-points.", "At another element's site that isn't called unsure, a coarser mesh of k-points may change the gradient by up to a quarter, or by 0.04 × 10²¹ V/m² where it is small."]}, "run_times": {"this_property": ["r²SCAN single point with electric field gradients (8 atoms, 3,267 k-points, 800 eV cutoff): 87 s on 16 vCPUs (Intel Xeon).", "r²SCAN single point with electric field gradients (8 atoms, 1,350 k-points, 800 eV cutoff): 2.0 min on 4 vCPUs (Intel Xeon).", "Together these used 31 vCPU-minutes."]}}